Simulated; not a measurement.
{"material": "amorphous As₃₈Te₆₂", "family": "selector and phase-change alloys", "design": {"base": "Te", "second": "As", "second_percent": 38, "third": null, "third_percent": 0, "fourth": null, "fourth_percent": 0}, "nominal_atomic_percent": {"As": 38.0, "Te": 62.0}, "method": "One cell of this glass, which learned potentials quenched from the melt and DFT then relaxed. One cell's values scatter about the glass's. The melts were cooled under a load, which was chosen to bring six trial glasses near their measured densities. So fast a quench leaves more disorder than a real glass has, and the composition may really crystallise or unmix. VASP then calculated the cells in r²SCAN+rVV10 at one k-point, without spin. A learned potential proposes how the ions follow a strain or a field, and directions in which it slides are pinned. That can leave one cell's modulus a fifth too high. The moduli are Voigt's averages, an upper bound. Neighbours are counted within 0.4 Å of the sum of their covalent radii but not across four-membered rings, and their means are over the atoms. The mean bond length averages each kind of bond's median. The formation energy is from the elements' crystals and molecules, with no correction. The electrons' responses are plain r²SCAN's. The spectrum is of independent electrons on a finer mesh, with the empty bands raised by HSE06's shift. Tauc's line is fitted where α is 100,000 to 400,000 per cm. The index is at 1550 nm, from that spectrum alone. The index leaves out the defects' absorption, below the Tauc gap or under 0.25 eV in r²SCAN. A nearly gapless cell's index can be a fifth from the others'.", "check_against_measurements": {"summary": "Against measurements on chalcogenide films and glasses, this method's mean error, and its root-mean-square error in a change, were: density 3% low and 4% (32 cases, and 1 with no value); Young's modulus 14% low and 20% (32 cases); index 7% high and 11% (18 cases); dielectric constant κ 4% high and 24% (8 cases, and 2 with no value); Tauc gap 22% low and 29% (27 cases). Over amorphous materials of all sorts, they were 1% high and 2% for 50 bond lengths, and 1% high and 13% for 53 coordination numbers. Between like materials the Tauc gap did no better than predicting no change. There were too few cases to judge dielectric constant κ. No formation energy or thermal conductivity was compared.", "properties": {"density": {"bar": "met", "least_change_taken_as_resolved": "10%"}, "Young's modulus": {"bar": "missed, with an error in a change of 20%, against a bar of 13% and 44% for predicting no change", "least_change_taken_as_resolved": "22%"}, "refractive index": {"bar": "missed, with an error in a change of 11%, against a bar of 3.5% and 22% for predicting no change", "least_change_taken_as_resolved": "13%"}, "mean bond length": {"bar": "missed, with an error in a change of 2.7% among films, against a bar of 2% and 22% for predicting no change", "least_change_taken_as_resolved": "4%"}, "mean coordination number": {"bar": "missed, with an error in a change of 13% (15% among films), against a bar of 10% and 69% for predicting no change", "least_change_taken_as_resolved": "17%"}}, "failed": {"Tauc gap, between like materials": "an error in a change of 29%, against a bar of 9% and 24% for predicting no change"}}, "atoms_in_the_cell": {"As": 38, "Te": 62}, "density_g_per_cm3": 5.41, "mean_coordination": 2.54, "mean_bond_length_angstrom": 2.689, "formation_energy_ev_per_atom": 0.125, "failures": ["It gave no elastic constants. They came out unstable, which this method's noise can cause."], "structure_from_the_learned_potential": {"cubic_cell_side_angstrom": 14.708, "positions_angstrom": {"As": [[1.604, 10.448, 2.754], [5.742, 4.213, 2.341], [6.473, 11.468, 1.585], [0.221, 4.695, 12.266], [8.509, 2.68, 10.251], [3.038, 4.235, 3.67], [6.455, 3.368, 4.6], [13.051, 9.013, 10.204], [1.535, 11.101, 8.628], [14.146, 10.155, 1.639], [2.455, 5.507, 11.541], [10.72, 11.514, 9.203], [14.458, 2.739, 10.783], [7.766, 3.82, 0.992], [11.549, 2.366, 5.583], [13.998, 1.03, 1.79], [3.003, 6.604, 3.026], [4.172, 9.53, 12.387], [14.224, 4.519, 2.049], [9.646, 3.599, 6.748], [14.66, 2.883, 0.284], [3.979, 12.584, 6.05], [5.839, 0.242, 2.55], [6.908, 4.74, 12.501], [7.454, 7.511, 7.186], [10.47, 14.059, 1.295], [0.62, 3.903, 4.171], [1.775, 12.939, 2.725], [10.768, 11.473, 3.437], [1.608, 7.653, 10.607], [9.387, 8.983, 10.658], [13.179, 5.728, 10.844], [14.308, 7.676, 1.669], [5.137, 3.076, 12.074], [13.028, 1.532, 7.4], [10.988, 9.056, 8.825], [6.69, 1.329, 11.181], [7.852, 1.208, 13.36]], "Te": [[11.422, 5.32, 0.325], [6.687, 9.036, 12.862], [0.55, 9.449, 13.505], [3.017, 4.461, 9.222], [7.155, 12.209, 11.426], [7.543, 0.573, 7.081], [1.34, 6.786, 8.139], [6.851, 3.513, 8.396], [11.458, 1.325, 14.501], [6.646, 5.83, 10.088], [11.826, 3.492, 2.557], [14.532, 0.435, 12.044], [4.336, 4.711, 5.943], [14.327, 9.239, 7.796], [9.291, 7.957, 5.321], [8.111, 13.335, 13.735], [9.671, 11.188, 5.819], [12.846, 5.552, 6.188], [11.461, 0.078, 12.002], [12.25, 12.229, 7.191], [10.824, 5.527, 8.086], [5.51, 6.599, 13.7], [14.492, 13.191, 8.761], [1.102, 1.349, 3.717], [4.86, 1.188, 4.779], [4.245, 12.134, 12.191], [8.602, 6.295, 1.384], [7.375, 13.039, 3.496], [9.006, 5.15, 4.681], [2.683, 0.8, 11.724], [11.964, 3.369, 11.251], [12.817, 9.96, 4.046], [11.875, 12.036, 0.301], [5.442, 1.681, 14.281], [3.888, 8.734, 9.91], [8.646, 2.097, 2.795], [9.941, 0.246, 5.318], [3.097, 9.569, 0.813], [1.289, 11.691, 12.109], [6.07, 10.95, 6.034], [11.757, 7.521, 2.227], [9.536, 0.581, 9.087], [1.982, 10.875, 6.027], [9.398, 6.439, 11.313], [2.419, 5.987, 0.544], [12.447, 11.407, 11.186], [0.375, 13.627, 0.582], [8.534, 9.734, 1.893], [0.591, 7.285, 4.086], [2.539, 3.18, 0.538], [12.077, 13.921, 3.478], [11.961, 7.318, 12.604], [5.073, 8.311, 6.362], [7.486, 9.515, 8.945], [3.159, 0.892, 9.042], [0.137, 14.625, 6.202], [4.099, 12.892, 8.688], [14.39, 3.785, 7.694], [3.857, 13.604, 1.278], [9.811, 10.31, 14.226], [6.184, 6.724, 2.895], [4.897, 9.999, 3.038]]}}, "structure_relaxed_by_dft": {"cubic_cell_side_angstrom": 14.891, "positions_angstrom": {"As": [[1.726, 10.653, 2.648], [5.796, 4.574, 2.393], [6.841, 11.157, 1.628], [0.197, 4.814, 12.568], [8.397, 2.77, 10.537], [2.962, 4.145, 3.618], [6.486, 3.218, 4.425], [13.227, 9.149, 10.27], [1.759, 11.428, 8.681], [14.349, 10.426, 1.724], [2.426, 5.525, 11.747], [10.894, 11.698, 9.353], [14.416, 2.862, 11.119], [7.742, 3.968, 0.948], [11.733, 2.42, 5.698], [14.184, 0.887, 1.736], [2.993, 6.545, 2.989], [4.36, 9.762, 12.523], [14.328, 4.539, 2.051], [9.939, 3.587, 7.09], [14.674, 2.841, 0.311], [4.031, 12.506, 5.895], [6.142, 14.797, 2.272], [6.833, 4.929, 12.878], [7.582, 7.608, 7.599], [10.392, 14.421, 1.3], [0.533, 3.825, 4.136], [2.07, 13.131, 2.53], [10.916, 11.706, 3.501], [1.629, 7.704, 10.79], [9.491, 9.12, 10.915], [13.349, 5.942, 11.176], [14.579, 7.956, 1.491], [5.055, 3.228, 12.455], [13.096, 1.292, 7.522], [11.07, 9.232, 9.03], [6.568, 1.44, 11.508], [7.767, 1.313, 13.668]], "Te": [[11.637, 5.545, 0.197], [6.805, 9.13, 13.247], [0.706, 9.988, 13.384], [3.048, 4.505, 9.405], [7.52, 12.502, 11.563], [7.443, 0.792, 7.356], [0.986, 6.943, 8.328], [6.836, 3.529, 8.573], [11.387, 1.589, 14.826], [6.782, 5.945, 10.385], [11.883, 3.61, 2.571], [14.334, 0.428, 12.17], [4.256, 4.328, 5.894], [14.402, 9.319, 7.829], [9.504, 7.873, 5.693], [8.122, 13.612, 14.001], [9.894, 11.245, 5.875], [13.362, 5.102, 6.122], [11.32, 0.34, 12.322], [12.454, 12.245, 7.279], [11.46, 5.444, 8.147], [5.431, 6.836, 14.093], [14.722, 13.321, 8.826], [0.982, 1.271, 3.701], [4.938, 1.069, 4.283], [4.697, 12.333, 12.082], [8.848, 6.357, 1.412], [7.533, 12.907, 3.544], [9.159, 5.124, 4.969], [2.438, 0.727, 11.775], [11.987, 3.665, 11.53], [13.046, 10.23, 4.045], [11.992, 12.498, 0.384], [5.351, 1.805, 14.672], [3.928, 8.78, 10.091], [8.673, 2.237, 2.722], [9.892, 0.382, 5.442], [2.843, 9.662, 0.465], [1.591, 12.322, 12.186], [6.168, 10.89, 6.006], [12.057, 7.636, 2.152], [9.458, 0.701, 9.289], [1.956, 10.849, 6.13], [9.472, 6.516, 11.282], [2.413, 5.878, 0.496], [12.757, 11.523, 11.233], [0.75, 13.97, 0.403], [9.093, 9.722, 2.015], [0.649, 7.374, 3.877], [2.379, 3.11, 0.421], [11.908, 14.368, 3.551], [12.132, 7.526, 12.9], [5.251, 8.306, 6.572], [7.658, 9.771, 9.125], [2.672, 1.651, 9.232], [0.037, 14.667, 6.265], [3.88, 13.154, 8.424], [14.729, 3.342, 7.836], [4.325, 13.146, 1.174], [10.131, 10.596, 14.496], [6.821, 6.841, 3.416], [5.169, 9.368, 2.592]]}}, "run_times": ["melt and quench on a learned NEP in LAMMPS, and an anneal on PET-MAD-S 1.6, 6 runs (100 atoms): 661 to 694 s each on 4 vCPUs (Intel Xeon).", "r²SCAN+rVV10 relaxation in VASP, 6 runs (100 atoms): 1,361 to 3,893 s each on 16 vCPUs (AMD EPYC, Intel Xeon).", "r²SCAN response to a field in VASP, with no result, 3 runs: 74 to 11,698 s each on 16 vCPUs (AMD EPYC, Intel Xeon).", "r²SCAN+rVV10 elastic constants in VASP, 5 runs (100 atoms): 885 to 1,759 s each on 16 vCPUs (AMD EPYC, Intel Xeon).", "HSE06 levels in VASP, 4 runs (100 atoms): 166 to 218 s each on 16 vCPUs (AMD EPYC, Intel Xeon).", "r²SCAN optical spectrum in VASP, 4 runs (100 atoms): 454 to 770 s each on 16 vCPUs (AMD EPYC, Intel Xeon).", "r²SCAN response to a field in VASP (100 atoms): 4,626 s on 16 vCPUs (AMD EPYC).", "r²SCAN+rVV10 force constants in VASP (100 atoms): 753 s on 16 vCPUs (Intel Xeon).", "r²SCAN+rVV10 elastic constants in VASP, with no result: 1,554 s on 16 vCPUs (Intel Xeon)."]}